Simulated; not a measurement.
{"formula": "BaAg(SO4)2", "space_group": "P-1", "property": "band gap and magnetic moments under pressure", "method": {"name": "r²SCAN, from cells of slightly less and more volume with the shape and atoms relaxed, at 0 K", "program": "dft", "known_error": "In our tests of r²SCAN on nine mostly stiff crystals without moments, the gap's dE/d ln V was on average 1.0 eV from the measured one and its dE/dP 7 meV per GPa, though a soft crystal's error per GPa can be many times that, and those tests say nothing of a magnet's slopes."}, "notes": ["The remaining notes are on the crystal's structure and ground state.", "r²SCAN can choose the wrong magnetic order, or give one to a crystal that really has none."], "caution": "Some of these results are doubtful; see the notes after them.", "structure": {"cell": {"a": 4.922, "b": 5.02, "c": 7.963, "alpha": 87.28, "beta": 72.91, "gamma": 61.12}, "sites": [["Ag", "1a", 0, 0, 0], ["Ba", "1g", 0, 0.5, 0.5], ["S", "2i", 0.4781, 0.7736, 0.2454], ["O", "2i", 0.1926, 0.2509, 0.815], ["O", "2i", 0.2431, 0.0442, 0.179], ["O", "2i", 0.3629, 0.8302, 0.4418], ["O", "2i", 0.4929, 0.4916, 0.1918]], "relaxed_in": "r²SCAN", "starting_structure": "a calculated one from the Alexandria database"}, "values": {"gap_slope_with_pressure_meV_per_GPa": null, "gap_slope_with_log_volume_eV": null, "least_direct_gap_slope_with_log_volume_eV": 0.49, "log_moment_slope_with_log_volume": -0.03, "hydrostatic_bulk_modulus_GPa": 48.1}, "ground_state": {"method": "r²SCAN", "program": "dft", "energy_above_hull_meV_per_atom": 25, "band_gap_eV": 0.8, "magnetic_order": "antiferromagnetic"}, "notes_on_the_results": {"notes": ["With 2% less and more volume (steps of 0.02 in ln V), and the shape and atoms relaxed, in the same magnetic order, the pressure changes by +1.03 and −0.89 GPa, which is a bulk modulus of 48.1 GPa. Each 1% of volume changes a by 0.15%, b by 0.25% and c by 0.49%, and the angles too.", "The r²SCAN gap changes by −9 meV when squeezed and by −9 meV when stretched. Those make no single slope, as the top of the valence bands moves to another k-point when squeezed. The squeezed side alone gives a dE/d ln V of 0.46 eV and the stretched side −0.43, and neither counts as a result.", "The least direct gap changes by −13 meV when squeezed and by +7 meV when stretched, so its dE/d ln V is 0.49 eV and its dE/dP is −10.3 meV per GPa. The two sides differ, so that slope is rough.", "The integral of the spin density's size, which is 0.08 μB per atom, changes by +0.03% when squeezed and by −0.07% when stretched, so d ln m/d ln V is −0.03.", "A slope of under 1 eV in the volume is within the method's error, so even its sign is unsure.", "The remaining notes are on the crystal's structure and ground state.", "The crystal's relaxation began in space group R-3 with 12 atoms in the primitive cell, and didn't keep that symmetry.", "Without a U, the gap in r²SCAN of a compound with moments on an open d shell can be several times too narrow."]}, "run_times": {"this_property": ["r²SCAN relaxation in a fixed cell, 11 runs (24 atoms, 128 k-points, spin-polarised): from 41 s (4 steps) to 89 s (6 steps) on 16 vCPUs, summing to 11 min.", "r²SCAN single point with band energies, 3 runs (24 atoms, 128 k-points, spin-polarised): from 30 s (bands at 68 k-points) to 46 s (bands at 74 k-points) on 16 vCPUs (AMD EPYC), summing to 1.8 min.", "Together these used 3.4 vCPU-hours."]}}